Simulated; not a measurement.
{"formula": "CaMgP2O7", "space_group": "P-1", "property": "point defect", "of": {"defect": "Al on Mg's site"}, "method": {"name": "HSE06 supercell at one k-point, with the atoms held where r²SCAN left them after a search in PBEsol, and corrected for its size", "program": "VASP 6.6.1, with our DFT code for the band gap and the permittivities, and pydefect 0.10.1 for the correction"}, "notes": ["Charges from +1 to −1 were calculated, in a supercell of 88 atoms whose images lie 9.5 Å apart. There, at one mean-value k-point, away from Γ, VASP relaxed eleven defect structures with PBEsol, and then, with r²SCAN, the best at each charge that the defect held. A relaxation stops, often at its first step in the second functional, once it is predicted to gain under 4 meV more in the first or 8 meV in the second, and that gain is counted. One that runs out of steps may have up to 50 meV left. The size correction (after Kumagai and Oba) uses a static permittivity of 6.8 to 10.7 by axis.", "Only the nearest neighbours are listed, so longer bonds may be left out.", "The remaining notes are on the crystal's structure and ground state.", "The gap in r²SCAN is typically 20 to 30% too narrow, by our tests."], "caution": "Some of these results are doubtful; see the notes after them.", "values": {"host_band_gap_eV": 7.22, "stable_charges": [1, -1], "further_charges_may_be_stable": true, "transition_levels": [{"charges": "+1/-1", "above_valence_band_eV": 6.32, "below_conduction_band_eV": 0.9}]}, "structure": {"cell": {"a": 6.437, "b": 6.531, "c": 6.622, "alpha": 66.14, "beta": 87.03, "gamma": 82.52}, "sites": [["Ca", "2i", 0.14, 0.2313, 0.3203], ["Mg", "2i", 0.3512, 0.4017, 0.7251], ["P", "2i", 0.142, 0.7307, 0.2493], ["P", "2i", 0.3709, 0.8615, 0.8276], ["O", "2i", 0.029, 0.3949, 0.7828], ["O", "2i", 0.066, 0.8838, 0.3631], ["O", "2i", 0.2195, 0.8947, 0.0169], ["O", "2i", 0.2716, 0.7066, 0.7534], ["O", "2i", 0.3283, 0.5542, 0.3646], ["O", "2i", 0.3743, 0.1023, 0.6575], ["O", "2i", 0.4158, 0.244, 0.063]], "relaxed_in": "r²SCAN", "starting_structure": "a guess, made by putting other elements into another crystal's structure, and relaxing or resizing it with learned potentials"}, "ground_state": {"method": "r²SCAN", "program": "our DFT code", "energy_above_hull_meV_per_atom": 0, "magnetic_order": "none"}, "notes_on_the_results": {"notes": ["VASP then ran HSE06 on three of the defect's structures and on the perfect cell, with the atoms held. Those are the states that were stable in r²SCAN or might become so, and the hybrid hasn't tested any other charge. The valence-band top is the perfect cell's highest level, moved by r²SCAN's step from its k-point to the true top, and the gap of 7.2 eV is HSE06's by our DFT code.", "As the Fermi level rises through the gap, the defect's charge goes from +1 to −1. (+1/−1) lies 6.32 eV above the valence-band top and 0.90 eV below the conduction-band bottom. It takes more than one electron at once, but there the charge 0 lies 0.06 eV higher, so near that a negative U isn't shown.", "Counting from the valence-band top, the study from r²SCAN's energies, in the same gap, has (+1/0) at 5.23 eV. That study's energy at a charge of 0 isn't plain r²SCAN's, whose self-interaction tends to spread a carrier. The trapped electron's energy is taken from its orbital, as calculated in the same structure without that carrier. Not all of that study's levels are settled.", "At a charge of +1, it has 6 O at 1.90 to 1.99 Å, where Mg had 6 O at 2.07 to 2.19 Å. At a charge of −1, it has 3 O at 1.92 to 2.07 Å, where Mg had 6 O at 2.07 to 2.19 Å (of which 3 O are now 2.85 to 3.03 Å away), and lies 0.4 Å off the site.", "With self-interaction taken out, the study in r²SCAN traps an electron 1.99 eV from the conduction-band bottom, at a charge of 0. Methods can differ by half an eV or more on such a carrier, even on one structure.", "No starting structure put a second electron into the first one's distortion, so a state with two may lie lower than any here, which would deepen its level or add one.", "HSE06 often makes so wide a gap too narrow, by a few tenths of an eV or, in the widest, by over 2 eV, so levels may lie further from one edge or both than is given, and one just inside the true gap may be missed."], "on_the_method": {"known_error": "Twenty donors' levels were 0.13 eV from measured ones on average, but the eight deeper than 0.1 eV were 0.3 off and the worst 1.2."}}, "run_times": {"this_property": ["Our DFT code, r²SCAN single point (22 atoms, 48 k-points): 14 s on 4 vCPUs (AMD EPYC).", "Our DFT code, HSE06 single point with band energies (22 atoms, 3×3×3 k-mesh, bands at 1 k-point): 82 s on 16 vCPUs (AMD EPYC).", "Our DFT code, r²SCAN single point with band energies (22 atoms, 80 k-points, bands at 4 k-points): 12 s on 16 vCPUs (AMD EPYC).", "Our DFT code, r²SCAN DFPT Γ-point phonons, permittivity and Born charges with their ground state (22 atoms, 48 k-points, further k-points of its own for the field's response): 58 s on 16 vCPUs (AMD EPYC).", "pydefect, finite-size charge corrections, 20 runs: 2 to 4 s each on 4 vCPUs, summing to 54 s.", "Its runs, timed or not, include those on the perfect crystal, and the semilocal search for the defect's structures."]}}